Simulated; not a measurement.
{"formula": "Sr2HfNbO6", "space_group": "Fm-3m", "property": "magnetic ground state among collinear orders", "method": {"name": "r²SCAN", "program": "dft", "known_error": "On oxides and halides that come out as metals without a U in our tests, it told rightly whether a magnet has a net moment or is an antiferromagnet in 25 of 44, and gave moments to 32 of 38 that have no magnetic order. Its competing phases and elements may have used any of our builds. Put on one zero, their energies agreed within 0.13 meV per atom in nine of ten, but about one magnetic run in fifty ended in another state."}, "notes": ["The moments are spins alone, and a site's is that within a sphere whose radius is about 0.4 of its atom's shortest bond.", "The values with spin–orbit coupling rest on a further run, with no atom moved and the spins started along c. All the others leave it out.", "The polarisation is averaged over about 0.1 eV.", "Without a U, r²SCAN can turn an insulating oxide or halide with moments into a metal.", "r²SCAN can give a metal moments that are too large, or that the real one lacks, and can choose the wrong order."], "caution": "Some of these results are doubtful; see the notes after them.", "structure": {"cell": {"a": 8.154}, "sites": [["Sr", "8c", 0.25, 0.25, 0.25], ["Hf", "4a", 0, 0, 0], ["Nb", "4b", 0.5, 0.5, 0.5], ["O", "24e", 0.253, 0, 0]], "relaxed_in": "r²SCAN", "starting_structure": "a calculated one from the Materials Project"}, "values": {"magnetic_order": "ferromagnetic", "kind_of_order_is_decided_in_this_method": false, "net_moment_μB_per_formula_unit": 0.27, "magnetisation_T": 0.023, "site_moments_μB": {"Nb": 0.11}, "spin_polarisation_at_fermi_level_percent": 8, "with_spin_orbit": {"sizes_of_spin_moments_μB": {"Nb": 0.22}, "net_spin_moment_μB_per_formula_unit": 0.55}, "without_it_on_the_same_k_points": {"sizes_of_spin_moments_μB": {"Nb": 0.15}, "net_spin_moment_μB_per_formula_unit": 0.35}}, "ground_state": {"method": "r²SCAN", "program": "dft", "energy_above_hull_meV_per_atom": 57}, "notes_on_the_results": {"notes": ["The magnetic order is undecided, since the lowest states are too close to rank with confidence. The values are for one of them.", "This is the lowest state found from six collinear starts. With the full k-points, and relaxed only where that promised a gain, the best other state, which has no moments, lies 0.8 meV per Nb higher."]}}